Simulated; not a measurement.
{"step": "BH3* → BH2* + H*", "covered_by": "N(CH3)2*, 5 in the cell, or 4.5 a nm²", "face": "Mo(110)", "about": "Part of a network of reactions for the thermal atomic layer deposition of Mo on itself. The slab was cut from the crystal at rev-vdW-DF2's lattice (a = 3.149 Å), and is 6.7 Å thick, with its lowest 50% of atoms held. In rev-vdW-DF2's tests of this slab with Cl, CO and an adatom, a finer k-mesh than the energies' moved an energy of adsorption by up to 0.03 eV (1.5%), a wider cell (where the site was the same) by 0.02 eV (0.8%), and more held layers by 0.02 eV (0.9%), where the percentages are of those energies' mean size. ", "method": "Plane-wave PAW DFT in our DFT code. rev-vdW-DF2 made the structures and vibrations, from starts that learned potentials proposed, and r²SCAN+rVV10, optB88-vdW and RPBE are single points on those structures. optB88-vdW is close kin to rev-vdW-DF2, so their agreement shows little. RPBE has no dispersion, so it binds large fragments too weakly, to the slab and to each other. A star marks what is adsorbed. Energies are electronic, with no zero-point energy unless they say so. PET-MAD ran with D3 dispersion. The slab is Mo64, with its lowest 32 atoms held, in a cell of 1.12 nm² by 22.5 Å, with a dipole correction. Its k-mesh is 2×2 shifted for structures and 3×3 for energies, which are extrapolated from a Gaussian smearing of 0.2 eV. Each energy had a search for lower electronic states. rev-vdW-DF2's also tested for a magnet, and the other methods have spin only where it found one. In a bond or a structure the slab's atoms are marked (s) and the layer's (l), and z is from the slab's highest atom under the layer alone. Atoms count as bonded within 1.22 times the sum of their covalent radii plus 0.1 Å, and hollows of different stacking aren't told apart. Wavenumbers are with the slab held still, so by the reduced mass the stretch of a bond to one of its atoms is too low, by up to about half where that atom is much the lighter. The layer is held still too, so the stretch of a heavy atom's bond to one of its light atoms can be several times too low. The layer's copies are spectators, and whatever the equation names is added to them. Every structure has that same count, which stay whole on the slab but are arranged anew, and its energy is taken against the layer alone, as its own search arranged it, which needn't be the lowest way. What is added can squeeze the spectators into the rest of a small cell, which can cost more than on a wide face at this coverage. Only a metal atom that is added, bare or in a complex, may bond to spectators, and not if one of its ligands is their like. Any other bond to one counts as another species, and so as another step. Whether such a layer would form, or last at a process's temperature, isn't tested here. Each reactant and product is at its lowest found, in a cell of its own with the whole layer.", "the_layer_alone_in_rev-vdW-DF2": {"copies_by_their_bonds": {"N to 2 Mo": 3, "H to 1 Mo; N to 2 Mo": 2}}, "search": "The learned potential PET-MAD began 18 scans and 40 guesses with the bonds half made, tried tops in 64 further arrangements of the spectators, and refined the lowest. DFT tried 3 of its lowest paths, and a lower one may exist. Moves between sites, of the spectators too, are taken to be faster than the step.", "known_errors": ["Against 15 barriers of small molecules on Ru, Rh, Ir and NiAl, derived from measurements (three are those of functionals that match molecular beams, one of them RPBE), the mean absolute error was 0.41 eV (46% of the mean size) in rev-vdW-DF2, 0.50 (55%) in r²SCAN+rVV10, 0.35 (39%) in optB88-vdW and 0.16 (18%) in RPBE. On average rev-vdW-DF2 put the 7 from the gas 0.56 eV (77%) too low, the 5 splittings on the surface 0.29 eV (31%) too low and the 3 recombinations 0.28 eV (22%) too high. In rev-vdW-DF2, 29 differences between them of over 0.2 eV (0.87 on average) were 58% off, and 86% had the right sign. So rev-vdW-DF2 missed our pass mark (0.2 eV and 25%, with differences under 50% off and 85% right in sign). RPBE met it. Trends between faces are barely tested. No measured case had a halogen, a precursor or a large ligand, or was on Mo or a silicide.", "That check is of clean faces. Among spectators only two values were checked, water's binding among O on Ru and CO's barrier to burning among O on Rh (with 0.44 of a layer, against the measured 0.5), and the mean absolute error was 0.18 eV (20% of the mean size) in rev-vdW-DF2, 0.33 (37%) in r²SCAN+rVV10, 0.18 (21%) in optB88-vdW and 0.27 (30%) in RPBE. These are too few for a pass.", "A lower arrangement may exist. A fragment that is no step's reactant has seldom had such a start.", "Of 161 random states and tops on covered faces, a search twice as long from another seed found one lower by over 0.1 eV for 29 (18%), by 1.12 eV at most, and only a higher one for 25. It found one for 1 of the 2 that had none.", "In 14 random cases with no spin in the narrower cells, VASP's r²SCAN+rVV10 gave the saddles' heights over their two ends within 0.008 eV of this program's on average (1.0% of their mean size), and 0.04 eV at worst."], "outcome": "The top is a saddle that was converged on DFT's forces, with a negative curvature along its mode. DFT relaxations from its two sides gave the structures before and after it. Those could stop at 0.05 eV/Å, so either may be a shelf and no true minimum.", "top_above_the_reactants_eV": {"covered": {"rev-vdW-DF2": 0.19, "r²SCAN+rVV10": 0.12, "optB88-vdW": 0.25, "RPBE": 0.13, "range": "0.13 eV, 75% of their mean size (0.13 eV without RPBE)"}, "clean": {"rev-vdW-DF2": 0.4, "r²SCAN+rVV10": 0.36, "optB88-vdW": 0.42, "RPBE": 0.35}}, "top_above_the_free_molecule_eV": {"covered": {"rev-vdW-DF2": -2.14, "r²SCAN+rVV10": -2.42, "optB88-vdW": -1.96, "RPBE": -1.31, "range": "1.11 eV, 57% of their mean size (0.46 eV without RPBE)", "signs": "agree"}, "clean": {"rev-vdW-DF2": -2.57, "r²SCAN+rVV10": -2.82, "optB88-vdW": -2.39, "RPBE": -2.09}}, "top_above_the_products_eV": {"covered": {"rev-vdW-DF2": 0.43, "r²SCAN+rVV10": 0.5, "optB88-vdW": 0.39, "RPBE": 0.39, "range": "0.11 eV, 26% of their mean size (0.11 eV without RPBE)"}, "clean": {"rev-vdW-DF2": 0.59, "r²SCAN+rVV10": 0.65, "optB88-vdW": 0.59, "RPBE": 0.55}}, "reaction_energy_eV": {"covered": {"rev-vdW-DF2": -0.25, "r²SCAN+rVV10": -0.38, "optB88-vdW": -0.14, "RPBE": -0.26, "range": "0.24 eV, 93% of their mean size (0.24 eV without RPBE)", "signs": "agree"}, "clean": {"rev-vdW-DF2": -0.2, "r²SCAN+rVV10": -0.29, "optB88-vdW": -0.17, "RPBE": -0.19}}, "rise_of_the_top_from_the_clean_face_eV": {"rev-vdW-DF2": 0.43, "r²SCAN+rVV10": 0.4, "optB88-vdW": 0.43, "RPBE": 0.78, "range": "0.38 eV, 75% of their mean size (0.03 eV without RPBE)", "signs": "agree"}, "rates": {"about": "By transition-state theory, at kT/h over the highest in free energy of the top and the two sides, with no tunnelling, diffusion or count of equivalent paths. Where two fragments meet, a constant is per site, and is to be multiplied by both coverages. The adsorbate's atoms vibrate harmonically on a rigid slab, with imaginary modes and those under 50 cm⁻¹ raised to that, which understates the entropy of what is loosely bound. They leave out the layer's own vibrations and the entropy of its arrangements.", "°C": [200, 300, 400], "forward": {"rev-vdW-DF2_zero_point_change_to_the_top_eV": -0.1, "rev-vdW-DF2_prefactor_over_the_top_at_300_°C_per_s": "1.0e+13", "log10_rate_constant_per_s": {"rev-vdW-DF2": [12.0, 12.3, 12.4], "r²SCAN+rVV10": [12.8, 12.9, 13.0], "optB88-vdW": [11.4, 11.7, 12.0], "RPBE": [12.7, 12.8, 12.9], "range": [1.4, 1.2, 1.0], "range_without_RPBE": [1.4, 1.2, 1.0]}}, "backward": {"rev-vdW-DF2_zero_point_change_to_the_top_eV": -0.06, "rev-vdW-DF2_prefactor_over_the_top_at_300_°C_per_s": "1.0e+13", "log10_rate_constant_per_s": {"rev-vdW-DF2": [9.0, 9.7, 10.3], "r²SCAN+rVV10": [8.3, 9.2, 9.8], "optB88-vdW": [9.4, 10.1, 10.6], "RPBE": [9.4, 10.1, 10.6], "range": [1.1, 0.9, 0.8], "range_without_RPBE": [1.1, 0.9, 0.8]}}, "from_the_gas": {"about": "Of an ideal gas that is trapped at every collision, and then either leaves or takes this step, on 15 sites a nm². It assumes a free way to where the path begins, which may be a ready hole in the layer, so the real chance may be orders of magnitude lower.", "collisions_per_site_and_s_at_10_Pa": [22000.0, 20000.0, 18000.0], "log10_chance_per_collision_if_the_way_in_is_free": {"rev-vdW-DF2": [0.0, 0.0, 0.0], "r²SCAN+rVV10": [0.0, 0.0, 0.0], "optB88-vdW": [0.0, 0.0, 0.0], "RPBE": [0.0, 0.0, 0.0], "range": [0.0, 0.0, 0.0], "range_without_RPBE": [0.0, 0.0, 0.0]}}}, "in_rev-vdW-DF2": {"apart": {"BH3*": "B to 3 Mo; H to 1 Mo (×2)", "BH2*": "B to 4 Mo; H to 1 Mo", "H*": "H to 3 Mo"}, "along_the_path": {"before": {"eV_against_the_top_on_the_structures_mesh": -0.01, "parting_B1–H3_Å": 1.43, "bonded": "B to 4 Mo; H to 2 Mo (×2)"}, "top": {"eV_against_the_top_on_the_structures_mesh": 0.0, "parting_B1–H3_Å": 1.59, "bonded": "B to 4 Mo; H to 1 Mo; H to 2 Mo"}, "after": {"eV_against_the_top_on_the_structures_mesh": -0.23, "parting_B1–H3_Å": 2.36, "bonded": "B to 4 Mo; H to 2 Mo (×2)"}}, "at_the_top": {"bonds_to_the_slab_Å": {"B1–Mo(s)": [2.18, 2.36, 2.64, 2.71], "H2–Mo(s)": [1.92], "H3–Mo(s)": [1.88, 2.13]}, "own_bonds_Å": {"B1–H2": 1.38, "B1–H4": 1.2}, "bader_charge_e": -0.91, "bader_charges_e": {"B1": 0.47, "H2": -0.45, "H3": -0.35, "H4": -0.58}, "work_function_eV": {"the_layer_alone": 3.08, "with_it": 3.18}, "wavenumbers_cm-1": "504i 201 323 508 557 696 768 886 1197 1458 1485 2503", "to_the_nearest_spectators_Å": ["H4–H(l) 2.29", "B1–H(l) 2.42", "H3–H(l) 2.56"], "structure_Å": "B1 0.00 0.00 1.25; H2 0.33 -1.33 1.23; H3 -1.55 -0.27 1.04; H4 0.01 0.29 2.42; Mo(s) -0.77 -1.28 -0.34; Mo(s) -1.62 1.37 -0.32; Mo(s) 2.01 -1.14 -0.17; Mo(s) 1.10 1.37 -0.32; H(l) 2.13 -0.19 3.11; H(l) 1.51 1.78 1.87; H(l) -3.39 0.28 2.73"}}, "doubts": ["The barrier to getting through the layer from the gas has no estimate here, and may be what limits this step."], "run_times": ["a search for a fragment's layers with the learned potential PET-MAD (136 atoms): 2,316 s on 16 vCPUs (AMD EPYC).", "anneals by molecular dynamics, and relaxations with a learned potential, and not DFT (109 atoms): 113 s on one shared H100.", "relaxations with a learned potential, and not DFT (109 atoms): 2 s on one shared H100.", "rev-vdW-DF2 relaxation of a slab in our DFT code, 5 runs (109 atoms): 74 to 295 s each on 16 vCPUs (AMD EPYC, Intel Xeon).", "rev-vdW-DF2 single point on a slab in our DFT code, with a search for lower electronic states, 4 runs (109 to 113 atoms): 26 to 389 s each on 16 vCPUs (AMD EPYC).", "a search for a fragment's poses with the learned potential PET-MAD (68 atoms): 85 s on 16 vCPUs (AMD EPYC).", "a search for a step's saddles with the learned potential PET-MAD, 2 runs (68 to 113 atoms): 258 to 1,338 s each on 16 vCPUs (AMD EPYC, Intel Xeon).", "a search for a fragment's poses among spectators with the learned potential PET-MAD (113 atoms): 551 s on 16 vCPUs (Intel Xeon).", "rev-vdW-DF2 search for a saddle and its ends in our DFT code, with the learned potential PET-MAD choosing the steps (113 atoms): 733 s on 16 vCPUs (AMD EPYC).", "r²SCAN+rVV10 single point on a slab in our DFT code, with a search for lower electronic states, 2 runs (109 to 113 atoms): 159 to 281 s each on 16 vCPUs (AMD EPYC, Intel Xeon).", "optB88-vdW single point on a slab in our DFT code, with a search for lower electronic states, 2 runs (109 to 113 atoms): 46 to 50 s each on 16 vCPUs (AMD EPYC).", "RPBE single point on a slab in our DFT code, with a search for lower electronic states, 2 runs (109 to 113 atoms): 58 to 90 s each on 16 vCPUs (AMD EPYC, Intel Xeon).", "rev-vdW-DF2 force constants of an adsorbate by finite differences in our DFT code (113 atoms): 760 s on 16 vCPUs (Intel Xeon)."]}